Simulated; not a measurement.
{"formula": "C8H15NO6", "space_group": "P1", "property": "spin–orbit splittings at the band edges", "method": {"name": "r²SCAN with spin–orbit coupling", "program": "dft", "known_error": "In our tests on 11 semiconductors with no atom heavier than tellurium, r²SCAN's split-off energies were typically 5% under the measured ones (in Carrier and Wei, arXiv:cond-mat/0403409), while its gaps are usually too narrow, and its spin splittings have had only one test against measurement (Sakano et al., arXiv:1205.3005)."}, "notes": ["The bands, and so the gap, were made self-consistent with spin–orbit coupling, with no atom moved.", "Coordinates of k are in the reciprocal axes of the conventional cell.", "The remaining notes are on the crystal's structure and ground state.", "In a crystal of molecules, the gap in r²SCAN+rVV10 was typically 35 to 45% narrower than by G₀W₀ in our tests."], "values": {"r²SCAN_gap_without_the_coupling_eV": 3.84, "r²SCAN_gap_with_the_coupling_eV": 3.84, "valence_top_at": "zone-boundary point k = (0.5, 0.5, 0.5)", "conduction_bottom_at": "Γ", "valence_spin_splitting_meV": 0, "valence_spin_splitting_coefficient_α_eV_Å": "under 0.05", "conduction_spin_splitting_meV": 0, "conduction_spin_splitting_coefficient_α_eV_Å": "under 0.05"}, "structure": {"cell": {"a": 5.612, "b": 9.651, "c": 9.497, "alpha": 88.55, "beta": 78.86, "gamma": 81.01}, "sites": [["C", "1a", 0, 0, 0], ["C", "1a", -0.0085, 0.1848, 0.7294], ["C", "1a", 0.1097, 0.8662, 0.0659], ["C", "1a", 0.2395, 0.3153, 0.3671], ["C", "1a", 0.2859, 0.3865, 0.0544], ["C", "1a", 0.4486, 0.4714, 0.7181], ["C", "1a", 0.4809, 0.6603, 0.5375], ["C", "1a", 0.4858, 0.8535, 0.3502], ["C", "1a", 0.5213, 0.4491, 0.0615], ["C", "1a", 0.6276, 0.5543, 0.6234], ["C", "1a", 0.6351, 0.7336, 0.4177], ["C", "1a", 0.6776, 0.0475, 0.6708], ["C", "1a", 0.7738, 0.6247, 0.7127], ["C", "1a", 0.7917, 0.097, 0.7903], ["C", "1a", 0.892, 0.9683, 0.8708], ["C", "1a", 1.0103, 0.2494, 0.356], ["H", "1a", 0.0368, 0.9027, 0.7967], ["H", "1a", 0.0681, 0.2281, 0.813], ["H", "1a", 0.1442, 0.0653, 0.9698], ["H", "1a", 0.1419, 0.1216, 0.6567], ["H", "1a", 0.229, 1.0108, 0.3978], ["H", "1a", 0.3515, 0.7031, 0.0228], ["H", "1a", 0.3139, 0.5415, 0.7933], ["H", "1a", 0.3478, 0.4181, 0.6539], ["H", "1a", 0.3698, 0.7415, 0.6109], ["H", "1a", 0.3546, 0.6082, 0.4909], ["H", "1a", 0.5876, 0.2717, 0.3658], ["H", "1a", 0.5453, 0.3919, 0.7796], ["H", "1a", 0.5346, -0.016, 0.7132], ["H", "1a", 0.6519, 0.7021, 0.7861], ["H", "1a", 0.5953, 0.1359, 0.6133], ["H", "1a", 0.6587, 0.6204, 0.2275], ["H", "1a", 0.646, 0.1621, 0.8648], ["H", "1a", 0.663, 0.0232, 0.1418], ["H", "1a", 0.7564, 0.4803, 0.5491], ["H", "1a", 0.7477, 0.1782, 0.0802], ["H", "1a", 0.7746, 0.7797, 0.4588], ["H", "1a", 0.7463, 0.9045, 0.9074], ["H", "1a", 0.8182, 0.9839, 0.5925], ["H", "1a", 0.8692, 0.5473, 0.777], ["H", "1a", 0.8316, 0.537, 0.338], ["H", "1a", 0.9159, 0.6769, 0.2441], ["H", "1a", 0.9137, 0.6778, 0.6462], ["H", "1a", 0.8804, 0.0857, 0.2051], ["H", "1a", 0.917, 0.2736, 0.6687], ["H", "1a", 0.9432, 0.4325, 0.0482], ["O", "1a", 0.0275, 0.1189, 0.3479], ["O", "1a", 0.0421, 0.8354, 0.1909], ["O", "1a", 0.0928, 0.4813, 0.051], ["O", "1a", 0.2296, 0.4422, 0.3688], ["O", "1a", 0.2797, 0.7899, 0.9735], ["O", "1a", 0.2884, 0.26, 0.0552], ["O", "1a", 0.3265, 0.9319, 0.4459], ["O", "1a", 0.4355, 0.2227, 0.3695], ["O", "1a", 0.5056, 0.5775, 0.0843], ["O", "1a", 0.5184, 0.8722, 0.2209], ["O", "1a", 0.7162, 0.3622, 0.0463], ["O", "1a", 0.8199, 0.3359, 0.3518], ["N", "1a", 0.7686, 0.6345, 0.3006], ["N", "1a", 0.8089, 0.0776, 0.113]], "relaxed_in": "r²SCAN+rVV10", "starting_structure": "a measured one from the Crystallography Open Database"}, "ground_state": {"method": "r²SCAN+rVV10", "program": "dft", "energy_above_hull_meV_per_atom": 116, "magnetic_order": "none"}, "notes_on_the_results": {"notes": ["Without the coupling, neither edge is a threefold level that lies clear of the other bands, so no split-off energy is given.", "Spins at the valence edge: the band's two branches lie within 1 meV of each other. Near the zone-boundary point k = (0.5, 0.5, 0.5) they have no splitting that is linear in k, or one with a coefficient under 0.05 eV Å.", "Spins at the conduction edge: the band's two branches lie within 1 meV of each other. Near Γ they have no splitting that is linear in k, or one with a coefficient under 0.05 eV Å.", "The remaining notes are on the crystal's structure and ground state.", "Its volume ends 7% smaller than in the measured structure from which it began. The calculation leaves out thermal and zero-point expansion."]}, "run_times": {"this_property": ["r²SCAN single point, 2 runs (60 atoms): 9 s (24 k-points) and 19 s (84 k-points) on 16 vCPUs (AMD EPYC).", "r²SCAN single point with band energies, 2 runs (60 atoms, 24 k-points): 11 s (bands at 14 k-points) and 30 s (bands at 113 k-points) on 16 vCPUs (AMD EPYC).", "r²SCAN+SOC single point with band energies (60 atoms, 24 k-points, with a search for the band edges over many further k-points): 2.8 min on 16 vCPUs (Intel Xeon).", "Together these used 63 vCPU-minutes."]}}